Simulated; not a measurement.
{"formula": "Fe4RuRh15", "space_group": "P4/mmm", "property": "orbital make-up of the electronic states", "method": {"name": "r²SCAN, with Löwdin's projections of the states", "program": "our DFT code", "known_error": "In our tests on 61 crystals, our DFT code and VASP agreed within 0.05 eV on a centre and 1 point on a share nine times in ten, but another choice of orbitals often changes a share by 10 to 60% of itself, and typically moves a centre by 0.1 eV, or by 0.3 for an early metal's d and 0.7 for a metal's p."}, "notes": ["Our DFT code projects the states on free atoms' orbitals, made orthogonal by Löwdin's method, and our own script averages over energy, so counts and shares are approximate.", "A shell's centre is the mean energy of the middle 80% of its filled states, over all its element's atoms, and its marks are the means around their 10% and 90% points. Its count includes its share of the bonds, so a formally empty shell has one too.", "Energies are from the Fermi level, and states are counted down to −12 eV. A shell may have gaps between its marks, so its centre is a mean and needn't be a level. Weight in a distant band can pull a mark far out, and the centre too.", "Densities of states are of both spins, and are converged to about 5%, except beside narrow peaks and in dips. Those at the Fermi level are averaged over about 0.1 eV, so beside a steep edge they take in its tail.", "The rest of the states lies in shells that aren't named, such as most elements' outer s, or in no orbital, as between the atoms. Most metals' empty p shells aren't projected on, so their neighbours' counts and shares take in part of that weight.", "The remaining notes are on the crystal's structure and ground state.", "r²SCAN puts the magnetic metals Cr, Fe and Co too low in energy beside many of their compounds, so one that has been made can seem unstable, most of all where that element is among its competing phases.", "r²SCAN can give a metal moments that are too large, or that the real one lacks, and can choose the wrong order."], "values": {"filled_shells": {"Fe 3d": {"electrons_per_atom": 6.4, "centre_eV": -3.69, "lower_mark_eV": -5.5, "upper_mark_eV": -1.1}, "Ru 4d": {"electrons_per_atom": 7.1, "centre_eV": -3.14, "lower_mark_eV": -5.7, "upper_mark_eV": -0.6}, "Rh 4d": {"electrons_per_atom": 8.2, "centre_eV": -2.96, "lower_mark_eV": -5.4, "upper_mark_eV": -0.7}}, "states_at_the_fermi_level_per_eV_per_atom": 0.85, "mean_states_per_eV_per_atom_in_ranges_from_the_fermi_level": {"−1.5 to 0 eV": 1.31, "−0.3 to 0 eV": 0.96, "0 to 0.3 eV": 0.87, "0 to 1.5 eV": 1.13}, "shares_at_the_fermi_level_percent": {"Rh 4d": 72, "Fe 3d": 10, "Ru 4d": 8, "the rest": 10}, "states_at_the_fermi_level_per_eV_per_atom_of_its_element": {"Fe 3d": 0.44, "Ru 4d": 1.32, "Rh 4d": 0.81}}, "structure": {"cell": {"a": 3.782, "c": 18.892}, "sites": [["Fe", "2g", 0, 0, 0.2029], ["Fe", "2g", 0, 0, 0.4002], ["Ru", "1a", 0, 0, 0], ["Rh", "1c", 0.5, 0.5, 0], ["Rh", "2e", 0, 0.5, 0.5], ["Rh", "2h", 0.5, 0.5, 0.2003], ["Rh", "2h", 0.5, 0.5, 0.4], ["Rh", "4i", 0, 0.5, 0.0998], ["Rh", "4i", 0, 0.5, 0.3003]], "relaxed_in": "r²SCAN", "starting_structure": "a calculated one from the Alexandria database"}, "ground_state": {"method": "r²SCAN", "program": "our DFT code", "energy_above_hull_meV_per_atom": 19, "magnetic_order": "antiferromagnetic"}, "notes_on_the_results": {"notes": ["Within 1.5 eV of the Fermi level the density of states, per eV and atom and averaged over about 0.1 eV, is highest (1.58) at −0.90 eV. Within 1.5 eV of the Fermi level it is lowest (0.84) at +0.05 eV."]}, "run_times": {"this_property": ["Our DFT code, r²SCAN single point with density of states (40 atoms, 243 k-points, 867-point k-mesh for the density of states, spin-polarised): 7.5 min on 16 vCPUs (Intel Xeon)."]}}